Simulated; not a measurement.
{"formula": "BaSn2Sb2", "space_group": "I4/mmm", "property": "plasma frequency and Fermi velocity", "method": {"name": "r²SCAN+rVV10", "program": "The DFT code and BoltzTraP2 26.3.1", "known_error": "In our tests on 28 metals, its plasma frequencies missed the measured ones by 13% in the median and were mostly too high, most of all in the magnets Fe and FeSn, at 1.7 and 2.6 times the measured."}, "notes": ["BoltzTraP2 interpolated the bands from 153 irreducible k-points. The sums over the Fermi surface are at 300 K, without spin–orbit coupling. The plasma frequency is Drude's, unscreened. All electrons are taken to have one mean free path λ, which isn't calculated. Correlations that make electrons heavier are left out."], "caution": "The crystal's structure or ground state is in some doubt; see the notes after the results.", "structure": {"cell": {"a": 5.773, "c": 9.837}, "sites": [["Ba", "2a", 0, 0, 0], ["Sn", "4e", 0, 0, 0.3505], ["Sb", "4d", 0, 0.5, 0.25]], "relaxed_in": "r²SCAN+rVV10", "starting_structure": "a calculated one from the Alexandria database"}, "values": {"plasma_frequency_eV": 4.98, "rms_fermi_velocity_1e5_m_per_s": 8.01, "resistivity_times_mean_free_path_1e-16_ohm_m2": 17.6, "lowest_plasma_frequency_eV": 1.53, "highest_plasma_frequency_eV": 6.01, "resistivity_times_mean_free_path_along_best_axis_1e-16_ohm_m2": 12.4, "resistivity_times_mean_free_path_along_worst_axis_1e-16_ohm_m2": 107}, "ground_state": {"method": "r²SCAN+rVV10", "program": "dft", "energy_above_hull_meV_per_atom": 91, "magnetic_order": "none"}, "notes_on_the_results": {"notes": ["The plasma frequency is 6.01 eV in the ab plane and 1.53 along c, with a root mean square of 4.98. On their own k-mesh, these sums have 0.49 states per eV and atom at the Fermi level.", "The resistivity times λ is 12.4 × 10⁻¹⁶ Ω m² in the ab plane and 107 along c, with a harmonic mean of 17.6.", "The remaining notes are on the crystal's structure and ground state.", "Another structure of this formula, one from Alexandria in space group R-3m, lies 89 meV per atom below the crystal."]}, "run_times": {"this_property": ["r²SCAN+rVV10 single point with band energies, 2 runs (5 atoms, 256 k-points): 8 s (bands at 50 k-points) and 24 s (bands at 153 k-points) on 4 vCPUs (Intel Xeon).", "r²SCAN+rVV10 single point with band energies (5 atoms, 256 k-points, bands at 320 k-points): 9 s on 16 vCPUs (Intel Xeon).", "BoltzTraP2, band interpolation and Boltzmann transport, 2 runs (5 atoms, 4 bands): 6 s (50 irreducible k-points) and 6 s (153 irreducible k-points) on 4 vCPUs (AMD EPYC).", "Together these used 5.3 vCPU-minutes."]}}